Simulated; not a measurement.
{"fragment": "N2O", "formula": "N2O", "covered_by": "PF3*, 4 in the cell, or 3.6 a nm²", "face": "Mo(110)", "about": "Part of a network of reactions for the thermal atomic layer deposition of Mo on itself. The slab was cut from the crystal at rev-vdW-DF2's lattice (a = 3.149 Å), and is 6.7 Å thick, with its lowest 50% of atoms held. In rev-vdW-DF2's tests of this slab with Cl, CO and an adatom, a finer k-mesh than the energies' moved an energy of adsorption by up to 0.03 eV (1.5%), a wider cell (where the site was the same) by 0.02 eV (0.8%), and more held layers by 0.02 eV (0.9%), where the percentages are of those energies' mean size. ", "method": "Plane-wave PAW DFT in our DFT code. rev-vdW-DF2 made the structures and vibrations, from starts that learned potentials proposed, and r²SCAN+rVV10, optB88-vdW and RPBE are single points on those structures. optB88-vdW is close kin to rev-vdW-DF2, so their agreement shows little. RPBE has no dispersion, so it binds large fragments too weakly, to the slab and to each other. A star marks what is adsorbed. Energies are electronic, with no zero-point energy unless they say so. PET-MAD ran with D3 dispersion. The slab is Mo64, with its lowest 32 atoms held, in a cell of 1.12 nm² by 25 Å, with a dipole correction. Its k-mesh is 2×2 shifted for structures and 3×3 for energies, which are extrapolated from a Gaussian smearing of 0.2 eV. Each energy had a search for lower electronic states. rev-vdW-DF2's also tested for a magnet, and the other methods have spin only where it found one. In a bond or a structure the slab's atoms are marked (s) and the layer's (l), and z is from the slab's highest atom under the layer alone. Atoms count as bonded within 1.22 times the sum of their covalent radii plus 0.1 Å, and hollows of different stacking aren't told apart. Wavenumbers are with the slab held still, so by the reduced mass the stretch of a bond to one of its atoms is too low, by up to about half where that atom is much the lighter. The layer is held still too, so the stretch of a heavy atom's bond to one of its light atoms can be several times too low. The layer's copies are spectators, and whatever the equation names is added to them. Every structure has that same count, which stay whole on the slab but are arranged anew, and its energy is taken against the layer alone, as its own search arranged it, which needn't be the lowest way. What is added can squeeze the spectators into the rest of a small cell, which can cost more than on a wide face at this coverage. Only a metal atom that is added, bare or in a complex, may bond to spectators, and not if one of its ligands is their like. Any other bond to one counts as another species, and so as another step. Whether such a layer would form, or last at a process's temperature, isn't tested here.", "the_layer_alone_in_rev-vdW-DF2": {"copies_by_their_bonds": {"P to 2 Mo": 4}}, "known_errors": ["Against 9 binding energies of H, O and small molecules on Ru, Rh and Ir, derived from measurements, the mean absolute error was 0.33 eV (29% of the mean size) in rev-vdW-DF2, 0.49 (43%) in r²SCAN+rVV10, 0.33 (29%) in optB88-vdW and 0.29 (25%) in RPBE. In rev-vdW-DF2, all of them were too strong. RPBE's error is mostly that of NH₃ and two alkanes, which it binds too weakly or not at all. In rev-vdW-DF2, 7 differences between them of over 0.2 eV (0.61 on average) were 25% off, and 100% had the right sign. So rev-vdW-DF2 missed our pass mark (0.2 eV and 25%, with differences under 50% off and 85% right in sign). Trends between faces are barely tested. No measured case had a halogen, a precursor or a large ligand, or was on Mo or a compound.", "That check is of clean faces. Among spectators only two values were checked, water's binding among O on Ru and CO's barrier to burning among O on Rh (with 0.44 of a layer, against the measured 0.5), and the mean absolute error was 0.18 eV (20% of the mean size) in rev-vdW-DF2, 0.33 (37%) in r²SCAN+rVV10, 0.18 (21%) in optB88-vdW and 0.27 (30%) in RPBE. These are too few for a pass.", "A lower arrangement may exist. A fragment that is no step's reactant has seldom had such a start.", "Of 161 random states and tops on covered faces, a search twice as long from another seed found one lower by over 0.1 eV for 29 (18%), by 1.12 eV at most, and only a higher one for 25. It found one for 1 of the 2 that had none.", "In 14 random cases with no spin in the narrower cells, VASP's r²SCAN+rVV10 gave the saddles' heights over their two ends within 0.008 eV of this program's on average (1.0% of their mean size), and 0.04 eV at worst."], "search": "The learned potential PET-MAD relaxed 56 starts, and then 32 changes to the lowest. The starts brought the free molecule down onto the layer or into a hole in it, or took its poses from the clean face, so a lower form may lie behind a barrier. Some were set aside, as it broke up (12 starts). Another learned potential relaxed the lowest again. DFT relaxed 6 of the proposed structures.", "reaction": "N2O(g) → N2O*", "its_energy_eV": {"covered": {"rev-vdW-DF2": -0.13, "r²SCAN+rVV10": -0.13, "optB88-vdW": -0.19, "RPBE": -0.02, "range": "0.17 eV, 145% of their mean size (0.06 eV without RPBE)", "signs": "too near zero to tell"}}, "entrance": "PET-MAD pressed the molecule through the layer onto the slab and lifted it off in several ways, and DFT relaxed only the highest point of the lowest one or two, with the height of its centre held and springs that keep its bonds from stretching far, which can raise it. A point whose layer then moved by over 0.8 Å is passed over, so the easiest way in may be lower. It lay 6.0 Å from the slab, and at -0.04 eV against the free molecule in rev-vdW-DF2. So no clear barrier over the gas was seen, but the potential may hide one further in. The layer moved by up to 0.3 Å in that relaxation, so a point further in may lie higher.", "in_rev-vdW-DF2": {"bonded": "it lies clear of the slab", "bonds_to_the_slab_Å": "none, and the nearest contact is 5.36 Å", "own_bonds_Å": {"N1–N2": 1.14, "N2–O3": 1.19}, "bader_charge_e": 0.0, "bader_charges_e": {"N1": 0.13, "N2": 0.22, "O3": -0.34}, "work_function_eV": {"the_layer_alone": 5.43, "with_it": 5.44}, "wavenumbers_cm-1": "16 19 39 50 61 584 586 1292 2265", "to_the_nearest_spectators_Å": ["N2–F(l) 3.06", "O3–F(l) 3.07", "N1–F(l) 3.24"], "structure_Å": "N1 0.00 0.00 5.51; N2 0.75 0.84 5.37; O3 1.54 1.72 5.22; F(l) -0.70 1.58 2.78; F(l) 2.50 0.97 2.41; F(l) 1.60 -1.66 3.24"}, "notes": ["On the clean face it relaxed to N2* + O*."], "doubts": ["Some of these results are doubtful; see the notes after them."], "notes_on_the_results": {"doubts": ["In rev-vdW-DF2 5 of 6 starts of N2O* didn't stay as they were. The lowest of those became NO* + N*, 4.36 eV below the given state, which may be short-lived.", "On PET-MAD 12 of 56 starts of N2O* broke up, so it may split where it reaches the slab, as most of those starts put it in a ready hole in the layer. Its state is only the lowest that stayed whole."]}, "run_times": ["a search for a fragment's layers with the learned potential PET-MAD (100 atoms): 1,724 s on 16 vCPUs (AMD EPYC).", "anneals by molecular dynamics, and relaxations with a learned potential, and not DFT (80 atoms): 136 s on one shared H100.", "relaxations with a learned potential, and not DFT, 2 runs (80 to 83 atoms): 2 to 3 s each on one shared H100.", "rev-vdW-DF2 relaxation of a slab in our DFT code, 10 runs (80 to 83 atoms): 126 to 535 s each on 16 vCPUs (AMD EPYC, Intel Xeon).", "rev-vdW-DF2 single point on a slab in our DFT code, with a search for lower electronic states, 7 runs (80 to 83 atoms): 33 to 571 s each on 16 vCPUs (AMD EPYC, Intel Xeon).", "a search for a fragment's poses with the learned potential PET-MAD (67 atoms): 565 s on 16 vCPUs (AMD EPYC).", "a search for a fragment's poses among spectators with the learned potential PET-MAD (83 atoms): 532 s on 16 vCPUs (AMD EPYC).", "r²SCAN+rVV10 single point on a slab in our DFT code, with a search for lower electronic states, 4 runs (80 to 83 atoms): 199 to 281 s each on 16 vCPUs (AMD EPYC).", "optB88-vdW single point on a slab in our DFT code, with a search for lower electronic states, 4 runs (80 to 83 atoms): 46 to 208 s each on 16 vCPUs (AMD EPYC, Intel Xeon).", "RPBE single point on a slab in our DFT code, with a search for lower electronic states, 4 runs (80 to 83 atoms): 65 to 178 s each on 16 vCPUs (AMD EPYC, Intel Xeon).", "rev-vdW-DF2 force constants of an adsorbate by finite differences in our DFT code (83 atoms): 442 s on 16 vCPUs (AMD EPYC).", "rev-vdW-DF2 relaxation with a molecule's height held in our DFT code, with the learned potential PET-MAD choosing the steps, 2 runs (83 atoms): 192 to 300 s each on 16 vCPUs (AMD EPYC, Intel Xeon)."]}